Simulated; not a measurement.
{"formula": "MgCd3Te4", "space_group": "P-43m", "property": "lattice thermal conductivity", "of": {"temperature_K": 300}, "method": {"name": "the phonons' Boltzmann equation with three-phonon, four-phonon and isotope scattering, and wave-like tunnelling between branches, on forces from r²SCAN+rVV10", "program": "The DFT code, phono3py 4.13 and FourPhonon 1.3, with our own scripts for the force constants", "known_error": "In our test of r²SCAN near 300 K on 44 crystals that are bonded in three dimensions, it lay typically 13% above single crystals' measured values and 50% above polycrystals', and one in ten was off by a factor of 2."}, "notes": ["The conductivity is the ordered model's. Scattering by disorder is left out, so the disordered alloy's may be several times lower, above all where it mixes unlike masses.", "The conductivity is a mean over directions, for the perfect lattice as it is at 0 K, whether or not that survives to this temperature.", "The force constants were fitted to the forces in 78 randomly displaced supercells, with Born charges found by perturbation theory with r²SCAN.", "The strongest bonds set the cubic forces' share, which says little of a loosely held atom.", "The carriers' medians are weighted by the heat that each mode carries, and that of the free path needn't be the product of the other two. These medians follow whichever modes still carry the heat, so more scattering can raise them.", "Branches are counted from the lowest at each wavevector.", "The phonons' mesh has 1,331 wavevectors, and a listed mode's share of the heat is that of all its equivalent wavevectors together. The modes nearest Γ also stand for the longer waves that the mesh misses, so their shares, and those of the lowest frequencies, depend on the mesh. The four-phonon rates are sampled at random, so the lifetime and share of a mode that is scattered mostly that way can be far off.", "Tunnelling between branches is in the conductivity, and is left out of the shares of the heat and of the medians. Tunnelling isn't calculated again for any figure in grains, with one isotope or without four-phonon scattering.", "The grains' walls are taken to scatter every phonon.", "Wavevectors q are in the reciprocal axes of the conventional cell.", "The values leave out spin–orbit coupling.", "The remaining notes are on the crystal's structure and ground state.", "The gap in r²SCAN+rVV10 is typically 20 to 30% too narrow, by our tests.", "With spin–orbit coupling a gap in r²SCAN+rVV10 is usually too narrow, so it needn't be nearer the real one than the gap without."], "structure": {"cell": {"a": 6.496}, "sites": [["Mg", "1a", 0, 0, 0], ["Cd", "3c", 0, 0.5, 0.5], ["Te", "4e", 0.2472, 0.2472, 0.2472]], "relaxed_in": "r²SCAN+rVV10", "starting_structure": "an ordered model of a disordered alloy, made by putting other elements into a structure from the Materials Project or the Crystallography Open Database and relaxing it with the learned potential PET-OMat"}, "values": {"conductivity_W_per_m_K": 4.2, "isotopically_pure_conductivity_W_per_m_K": 4.2, "conductivity_in_100_nm_grains_W_per_m_K": 2.0, "lattice_thermal_diffusivity_mm2_per_s": 3.6, "isochoric_heat_capacity_MJ_per_m3_K": 1.17, "heat_carriers": {"median_free_path_nm": 130, "median_speed_km_per_s": 1.6, "median_lifetime_ps": 93, "percent_of_heat_capacity_that_carries_half_the_heat": 0.83}, "frequency_below_which_heat_is_carried_cm-1": {"50%": 22, "90%": 54}, "percent_of_heat_by_frequency_cm-1": {"0 to 10": 15, "10 to 20": 24, "20 to 30": 32, "30 to 40": 11, "40 to 50": 7, "50 to 60": 3, "60 to 70": 2, "70 to 80": 1, "80 to 90": 1, "over 90": 4}, "percent_of_heat_by_branch": {"1": 30, "2": 30, "3": 19, "4": 1, "5": 1, "6": 3, "7 to 24": 16}, "modes_that_carry_the_most_heat": [{"branch": 3, "at": "q = (1/11, 1/11, 0)", "equivalent_wavevectors": 12, "frequency_cm-1": 22, "speed_km_per_s": 3.3, "lifetime_ps": 130, "percent_of_heat": 7.2}, {"branch": 2, "at": "q = (1/11, 0, 0)", "equivalent_wavevectors": 6, "frequency_cm-1": 8, "speed_km_per_s": 1.8, "lifetime_ps": 670, "percent_of_heat": 6.4}, {"branch": 1, "at": "q = (1/11, 0, 0)", "equivalent_wavevectors": 6, "frequency_cm-1": 8, "speed_km_per_s": 1.8, "lifetime_ps": 670, "percent_of_heat": 6.4}, {"branch": 3, "at": "q = (1/11, 0, 0)", "equivalent_wavevectors": 6, "frequency_cm-1": 15, "speed_km_per_s": 3.1, "lifetime_ps": 210, "percent_of_heat": 6.2}, {"branch": 1, "at": "q = (2/11, 1/11, 0)", "equivalent_wavevectors": 24, "frequency_cm-1": 14, "speed_km_per_s": 1.7, "lifetime_ps": 120, "percent_of_heat": 3.1}, {"branch": 2, "at": "q = (2/11, 1/11, 0)", "equivalent_wavevectors": 24, "frequency_cm-1": 20, "speed_km_per_s": 1.7, "lifetime_ps": 130, "percent_of_heat": 2.9}, {"branch": 2, "at": "q = (1/11, 1/11, 0)", "equivalent_wavevectors": 12, "frequency_cm-1": 14, "speed_km_per_s": 1.9, "lifetime_ps": 150, "percent_of_heat": 2.8}, {"branch": 1, "at": "q = (3/11, 2/11, 1/11)", "equivalent_wavevectors": 48, "frequency_cm-1": 22, "speed_km_per_s": 1.3, "lifetime_ps": 94, "percent_of_heat": 2.3}], "heat_capacity_weighted_anharmonic_linewidth_percent_of_frequency": 1.8, "cubic_forces_at_classical_thermal_displacements_percent_of_harmonic": 23, "four_phonon_percent_of_heat_carrying_phonons_scattering": 30, "tunnelling_percent_of_conductivity": 2}, "ground_state": {"method": "r²SCAN+rVV10", "program": "dft", "energy_above_hull_meV_per_atom": 2, "magnetic_order": "none"}, "notes_on_the_results": {"notes": ["The conductivity would be 52% higher without four-phonon scattering, and 1% lower in the relaxation-time approximation.", "Our own correction for the longest sound waves, which phono3py's mesh samples poorly, gives 13% of the conductivity.", "A separate calculation of its harmonic spectrum, by frozen waves, found no imaginary mode at its own wavevectors."]}, "run_times": {"this_property": ["Drawing of randomly displaced supercells: 1 s on 4 vCPUs (Intel Xeon).", "r²SCAN+rVV10 single point, 58 runs: from 9 s (24 atoms, 12 k-points) to 56 s (40 atoms, 6 k-points) on 16 vCPUs, summing to 15 min.", "r²SCAN+rVV10 single point, 24 runs: from 17 s (32 atoms, 4 k-points) to 27 s (24 atoms, 9 k-points) on 4 vCPUs (AMD EPYC), summing to 8.0 min.", "r²SCAN DFPT permittivity and Born charges with their ground state (8 atoms, 54 k-points, 54-point k-mesh for the density and further k-points of its own for the field's response): 72 s on 4 vCPUs (AMD EPYC).", "phono3py and FourPhonon, phonon Boltzmann transport with three-phonon scattering and randomly sampled four-phonon processes, after a fit of force constants to given forces (8 atoms, 1,331 three-phonon q-points): 76 s on 16 vCPUs (AMD EPYC).", "Together these used 4.9 vCPU-hours."]}}